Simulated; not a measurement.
{"formula": "CaCo4B4", "space_group": "P4_2/n", "property": "magnetic ground state among collinear orders", "method": {"name": "r²SCAN", "program": "dft", "known_error": "On metals of V to Ni other than oxides and halides in our tests, it told rightly whether a magnet has a net moment or is an antiferromagnet in 82 of 96, made strong magnets' net moments 14% too large on average, and gave moments to 13 of 22 that have no magnetic order. Its competing phases and elements may have used any of our builds. Put on one zero, their energies agreed within 0.13 meV per atom in nine of ten, but about one magnetic run in fifty ended in another state."}, "notes": ["The moments are spins alone, and a site's is that within a sphere whose radius is about 0.4 of its atom's shortest bond.", "Moments that are too large can reverse the polarisation's sign, as they do in iron.", "In our tests r²SCAN made most magnetic metals' net moments too large, a few by over half. A weak moment can be several times too large, and even a large one may not be real."], "caution": "Some of these results are doubtful; see the notes after them.", "structure": {"origin_choice": 2, "cell": {"a": 6.902, "c": 3.782}, "sites": [["Ca", "2a", 0.25, 0.25, 0.25], ["Co", "8g", 0.115, 0.6305, 0.1403], ["B", "8g", 0.0537, 0.9149, 0.1441]], "relaxed_in": "r²SCAN", "starting_structure": "a calculated one from the Open Quantum Materials Database"}, "values": {"magnetic_order": "ferromagnetic", "kind_of_order_is_decided_in_this_method": true, "net_moment_μB_per_formula_unit": 0.9, "magnetisation_T": 0.12, "site_moments_μB": {"Co": [0.6, -0.1]}, "spin_polarisation_at_fermi_level_percent": -12, "list_of_orders": [{"order": "parallel spins", "energy_meV_per_magnetic_atom": -2.9}, {"order": "parallel spins (0.2 μB on Co)", "energy_meV_per_magnetic_atom": 0}, {"order": "spins opposed in none of the Co–Co pairs at 2.58 Å and all at 2.62 Å (0.5 μB on Co)", "energy_meV_per_magnetic_atom": 1.7}, {"order": "spins opposed in half of the Co–Co pairs at 2.58 Å and none at 2.62 Å (0.2 μB on only half of the Co)", "energy_meV_per_magnetic_atom": 2.3}]}, "ground_state": {"method": "r²SCAN", "program": "dft", "energy_above_hull_meV_per_atom": 0}, "notes_on_the_results": {"notes": ["By their coarse meshes of k-points, the list's energies can be several meV off.", "The polarisation is averaged over about 0.1 eV, and is negative since it favours the minority spin.", "DFT often gives a metal weak moments that the real one lacks, so this one's may not be real.", "This is the lowest state found from 29 collinear starts. The list's distances and energies, per magnetic atom, are from rougher runs with fewer k-points, on the structure relaxed from parallel spins. With the two compared states relaxed and with the full k-points, the best other state lies 7.4 meV per magnetic atom higher. The list leaves out the state without moments, which lies at +3.0. The atoms that count as magnetic here are half of the Co.", "In its magnetic order, a distortion shifts atoms by up to 0.02 Å, which is averaged out in the structure that is given."]}}